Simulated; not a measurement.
{"formula": "Au5In2", "space_group": "C2/m", "property": "optical response and colour of a metal", "method": {"name": "r²SCAN", "program": "dft", "known_error": "In our tests on 21 metals, its reflectance near 633 nm missed the measured one by 4 percentage points in the median, but by 19 to 28 in copper, TiN and AuAl₂, and in an earlier test by 38 in VN."}, "notes": ["The spectrum is that of independent particles, without local fields or spin–orbit coupling. The free electrons' damping isn't calculated, but taken as 0.1 eV. The transitions between bands are smeared by 0.1 eV, and their lifetimes, which would smooth peaks and dips, are left out.", "A reflectance is a flat surface's at normal incidence, and the colour is that of its mirror reflection in daylight. They and ε are means over polarisations. The film is free-standing and has that mean ε, and the sunlight is AM1.5G. The sphere is far smaller than the wavelength, and a value for a range is a mean over photon energy.", "r²SCAN puts the filled d bands of Au too high, so any transitions from them begin too low, in a true metal by some tenths of an eV.", "The lowest plasmon is taken as the first energy at which ε₁ rises through zero with an ε₂ under 2, or under 5 if that zero is sharp."], "caution": "The crystal's structure or ground state is in some doubt; see the notes after the results.", "structure": {"cell": {"a": 7.747, "b": 7.629, "c": 4.769, "beta": 104.06}, "sites": [["Au", "2a", 0, 0, 0], ["Au", "8j", 0.1053, 0.315, 0.7861], ["In", "4i", 0.2491, 0, 0.6245]], "relaxed_in": "r²SCAN", "starting_structure": "a calculated one from the Alexandria database"}, "values": {"unscreened_plasma_energy_of_free_electrons_eV": 6.73, "least_unscreened_plasma_energy_over_polarisations_eV": 5.98, "polarisation_of_plasmon_and_onset": "in the direction in which the crystal conducts best", "lowest_plasmon_eV": null, "interband_onset_eV": null, "reflectance_percent": {"450 nm": 74, "550 nm": 78, "633 nm": 78, "650 nm": 79}, "permittivity_at_633_nm": {"ε1": -22, "ε2": 19}, "interband_ε2": {"0.5 eV": 88, "0.75 eV": 54, "1 eV": 45, "1.25 eV": 48, "1.5 eV": 34, "2 eV": 17, "3 eV": 6.0, "5 eV": 4.5}, "plasmonic_quality_−ε1/ε2_at_633_nm": 1.2, "colour_CIELAB": {"L*": 91, "a*": -1, "b*": 3, "C*": 3}, "sunlight_absorbed_by_an_opaque_piece_percent": 22, "daylight_through_a_10_nm_film_percent": 23, "width_of_hyperbolic_range_eV": 0.0, "absorption_of_a_small_sphere_in_water_um2_per_um3": {"400 to 700 nm": 15, "700 to 1350 nm": 2.4}, "mean_interband_ε2_from_800_to_2500_nm": 52}, "ground_state": {"method": "r²SCAN", "program": "dft", "energy_above_hull_meV_per_atom": 29, "magnetic_order": "none"}, "notes_on_the_results": {"notes": ["The free electrons' plasma energy is 6.73 eV (7.7 perpendicular to the ab plane, 6.4 along b and 6.0 along a). The plasmon is given for light polarised in the direction in which the crystal conducts best. That polarisation's ε₁ first rises through zero at 10.11 eV, but with an ε₂ of 2.0 that is too damped to count as a plasmon. With such a loss a zero counts only if its width is under a fifth of its energy, and this one's width is 9.74 eV. That polarisation has no plasmon up to 22 eV.", "For light polarised in the direction in which the crystal conducts best, the ε₂ of the transitions between bands is already over 1 at 0.3 eV, the lowest energy that is looked at, so no onset is given.", "At 633 nm, depending on the polarisation, the reflectance runs from 74 to 82%, a contrast of 7 points by the unrounded values.", "The absorption of a small sphere of it in water has no strong, clear peak between 0.5 and 5 eV, but rises to 94 μm² per μm³ by 5 eV. The sphere's plasmon needs ε₁ near −3.5 and a small ε₂.", "The remaining notes are on the crystal's structure and ground state.", "The crystal's relaxation moved far from the starting structure.", "Another structure of this formula, one from Alexandria in space group C2/c, lies 13 meV per atom below the crystal."]}, "run_times": {"this_property": ["r²SCAN single point with independent-particle optics (7 atoms, 432 k-points, 216-point k-mesh for the optics, 103 bands, k·p interpolation between the k-points): 90 s on 4 vCPUs (Intel Xeon)."]}}